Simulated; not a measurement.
{"formula": "Sr2Bi2O2Se3", "space_group": "C2/m", "property": "point defect", "of": {"defect": "Li on Sr's site"}, "method": {"name": "DD-RSH-CAM supercell at one k-point, with the atoms held where r²SCAN left them after a search in PBEsol, and corrected for its size", "program": "VASP 6.6.1, with our DFT code for the band gap and the permittivities, and pydefect 0.10.1 for the correction", "known_error": "Four deep acceptors' levels were 0.4 to 1.2 eV deeper than measured."}, "notes": ["Charges from +1 to −1 were calculated, in a supercell of 54 atoms whose images lie 10.2 Å apart. There, at one mean-value k-point, away from Γ, VASP relaxed nine defect structures with PBEsol, and then, with r²SCAN, the best at each charge that the defect held. A relaxation stops, often at its first step in the second functional, once it is predicted to gain under 4 meV more in the first or 8 meV in the second, and that gain is counted. One that runs out of steps may have up to 50 meV left. The size correction (after Kumagai and Oba) uses a static permittivity of 12 to 83 by axis.", "Only the nearest neighbours are listed, so longer bonds may be left out.", "The remaining notes are on the crystal's structure and ground state.", "Without spin–orbit coupling, the gap in r²SCAN of a compound of Pb, Bi or Po can be far wider than the real one, as it is in PbTe and Bi₂Te₃.", "With spin–orbit coupling a gap in r²SCAN is usually too narrow, so it needn't be nearer the real one than the gap without."], "caution": "Some of these results are doubtful; see the notes after them.", "values": {"host_band_gap_eV": 1.8, "stable_charges": [0, -1], "transition_levels": [{"charges": "0/-1", "above_valence_band_eV": 0.0, "below_conduction_band_eV": 1.8, "kind": "shallow acceptor"}]}, "structure": {"cell": {"a": 13.566, "b": 4.101, "c": 9.581, "beta": 123.17}, "sites": [["Sr", "4i", 0.1069, 0, 0.3977], ["Bi", "4i", 0.3086, 0, 0.8624], ["O", "4i", 0.3126, 0, 0.6479], ["Se", "2a", 0, 0, 0], ["Se", "4i", 0.3714, 0, 0.2858]], "relaxed_in": "r²SCAN", "starting_structure": "a measured one from the Crystallography Open Database"}, "ground_state": {"method": "r²SCAN", "program": "our DFT code", "energy_above_hull_meV_per_atom": 0, "magnetic_order": "none"}, "notes_on_the_results": {"notes": ["VASP then ran DD-RSH-CAM on two of the defect's structures and on the perfect cell, with the atoms held. Those are the states that were stable in r²SCAN or might become so, and the hybrid hasn't tested any other charge. The valence-band top is the perfect cell's highest level, moved by r²SCAN's step from its k-point to the true top, and the gap of 1.8 eV is DD-RSH-CAM's by our DFT code. These values leave out spin–orbit coupling, which narrows the ground state's gap by 0.45 eV. DD-RSH-CAM's share of exact exchange falls from 100% at short range to 12% at long range, which is the inverse of the crystal's electronic permittivity, and is half way between at 0.4 Å.", "As the Fermi level rises through the gap, the defect's charge goes from 0 to −1. (0/−1) is shallow: no deeper state of its hole was found, and a hydrogen-like model with a calculated band mass of 0.46 free-electron masses binds it by under 0.01 eV. No positive state was found to be stable in the gap.", "Counting from the valence-band top, the study from r²SCAN's energies, in HSE06's gap of 1.7 eV, has (0/−1) shallow, under 0.01 eV from the valence-band top by a hydrogen-like model.", "At a charge of −1, it has 3 O at 1.96 to 2.06 Å and 1 Se at 3.33 Å, where Sr had 3 O at 2.48 Å and 3 Se at 3.25 to 3.44 Å (of which 2 Se are now 4.26 Å away), and lies 0.9 Å off the site.", "In DD-RSH-CAM some of the charge is in a band at a charge of 0, so that state is left out.", "These further numbers aren't settled. A state at a charge of 0 isn't counted, since some of the charge is in a band. If it is counted, then by DD-RSH-CAM's own states, at 0 and −1, (0/−1) lies 0.01 eV inside the valence band. The energy of so spread a hole depends on the cell. At its one k-point, the perfect crystal's highest filled level lies 0.40 eV below the valence-band top, and the hole gains up to 0.20 eV by exchange with itself.", "A shallow level's depth isn't the hybrid's own, since the model takes its mass and permittivity from the study in r²SCAN. In our tests on nine oxides of Zn, Cd or main-group metals, DD-RSH-CAM's gap was always wider than the measured one, by 0.7 eV on average. So this gap may be too wide, and levels may lie nearer one edge or both than is given.", "The remaining notes are on the crystal's structure and ground state.", "The crystal's relaxation began in space group P2_1/c with 18 atoms in the primitive cell, and ended within 0.03 Å of the higher symmetry of space group C2/m."]}, "run_times": {"this_property": ["Our DFT code, r²SCAN DFPT permittivity and Born charges with their ground state (9 atoms, 81 k-points, 375-point k-mesh for the density and further k-points of its own for the field's response): 2.3 min on 16 vCPUs (AMD EPYC).", "Our DFT code, RPA@r²SCAN dielectric matrix at one q-point with its ground state (9 atoms, 3 k-points, 931 empty bands, 150 eV screening cutoff): 18 s on 16 vCPUs (AMD EPYC).", "Our DFT code, DD-RSH-CAM single point (9 atoms, 81 k-points): 2.2 min on 16 vCPUs (AMD EPYC).", "Our DFT code, DD-RSH-CAM's screened stand-in single point with band energies (9 atoms, 81 k-points, bands at 5 k-points): 2.6 min on 16 vCPUs (AMD EPYC).", "Our DFT code, r²SCAN single point (9 atoms, 48 k-points): 8 s on 4 vCPUs (AMD EPYC).", "Our DFT code, HSE06 single point with band energies (9 atoms, 81 k-points, bands at 5 k-points): 2.6 min on 16 vCPUs (AMD EPYC).", "Our DFT code, r²SCAN single point with band energies (9 atoms, 108 k-points, bands at 4 k-points): 24 s on 4 vCPUs (AMD EPYC).", "Our DFT code, r²SCAN DFPT Γ-point phonons, permittivity and Born charges with their ground state (9 atoms, 81 k-points, 375-point k-mesh for the density and further k-points of its own for the field's response): 1.9 min on 16 vCPUs (AMD EPYC).", "pydefect, finite-size charge corrections, 10 runs: 2 to 3 s each on 4 vCPUs (AMD EPYC), summing to 24 s.", "Its runs, timed or not, include those on the perfect crystal, and the semilocal search for the defect's structures."]}}